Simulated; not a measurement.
{"formula": "Ba2GeO4", "space_group": "P2_1/c", "property": "point defect", "of": {"defect": "interstitial O"}, "method": {"name": "DD-RSH-CAM supercell at one k-point, with the atoms held where r²SCAN left them after a search in PBEsol, and corrected for its size", "program": "VASP 6.6.1, with our DFT code for the band gap and the permittivities, and pydefect 0.10.1 for the correction"}, "notes": ["Charges from +2 to −2 were calculated, in a supercell of 56 atoms whose images lie 9.7 Å apart. There, at one mean-value k-point, away from Γ, VASP relaxed 17 defect structures with PBEsol, and then, with r²SCAN, the best at each charge that the defect held. A relaxation stops, often at its first step in the second functional, once it is predicted to gain under 4 meV more in the first or 8 meV in the second, and that gain is counted. One that runs out of steps may have up to 50 meV left. The size correction (after Kumagai and Oba) uses a static permittivity of 13 to 21 by axis.", "Each charge's spin was chosen at a k-point that splits degenerate levels, and in PBEsol unless another came close there, so a higher one may be the true one. Only its likeliest places were calculated, so a lower one may have been missed. Only the nearest neighbours are listed, so longer bonds may be left out.", "The remaining notes are on the crystal's structure and ground state.", "The gap in r²SCAN is typically 20 to 30% too narrow, by our tests."], "caution": "Some of these results are doubtful; see the notes after them.", "values": {"host_band_gap_eV": 7.56, "stable_charges": [2, 1, 0, -1, -2], "transition_levels": [{"charges": "+2/+1", "above_valence_band_eV": 2.15, "below_conduction_band_eV": 5.41}, {"charges": "+1/0", "above_valence_band_eV": 2.29, "below_conduction_band_eV": 5.27}, {"charges": "0/-1", "above_valence_band_eV": 3.82, "below_conduction_band_eV": 3.74}, {"charges": "-1/-2", "above_valence_band_eV": 3.93, "below_conduction_band_eV": 3.63}]}, "structure": {"cell": {"a": 6.01, "b": 7.61, "c": 11.832, "beta": 118.13}, "sites": [["Ba", "4e", 0.0355, -0.0012, 0.3028], ["Ba", "4e", 0.3192, 0.658, 0.5793], ["Ge", "4e", 0.336, 0.2209, 0.5805], ["O", "4e", 0.1459, 0.1805, 0.1399], ["O", "4e", 0.231, 0.1826, 0.9269], ["O", "4e", 0.299, 0.5074, 0.073], ["O", "4e", 0.3457, 0.7222, 0.3249]], "relaxed_in": "r²SCAN", "starting_structure": "a calculated one from the Alexandria database"}, "ground_state": {"method": "r²SCAN", "program": "our DFT code", "energy_above_hull_meV_per_atom": 0, "magnetic_order": "none"}, "notes_on_the_results": {"notes": ["VASP then ran DD-RSH-CAM on five of the defect's structures and on the perfect cell, with the atoms held. Those are the states that were stable in r²SCAN or might become so, and the hybrid hasn't tested any other charge. The valence-band top is the perfect cell's highest level, moved by r²SCAN's step from its k-point to the true top, and the gap of 7.6 eV is DD-RSH-CAM's by our DFT code. DD-RSH-CAM's share of exact exchange falls from 100% at short range to 29% at long range, which is the inverse of the crystal's electronic permittivity, and is half way between at 0.3 Å.", "As the Fermi level rises through the gap, the defect's charge goes from +2 to +1, then 0, then −1, then −2. (+2/+1) lies 2.15 eV above the valence-band top and 5.41 eV below the conduction-band bottom. (+1/0) lies 2.29 eV above the valence-band top and 5.27 eV below the conduction-band bottom. (0/−1) lies 3.82 eV above the valence-band top and 3.74 eV below the conduction-band bottom. (−1/−2) lies 3.93 eV above the valence-band top and 3.63 eV below the conduction-band bottom.", "Counting from the valence-band top, the study from r²SCAN's energies, in HSE06's gap of 5.8 eV, has (+2/+1) at 0.62 eV; (+1/0) at 1.10 eV; (0/−1) at 2.49 eV; (−1/−2) at 2.68 eV. That puts (+2/+1) 5.20 eV, (+1/0) 4.73 eV, (0/−1) 3.33 eV and (−1/−2) 3.14 eV below HSE06's conduction-band bottom.", "At a charge of −2, it has 1 Ge at 1.83 Å and 3 Ba at 2.54 to 2.62 Å, and one O atom has moved 1.4 Å away from it. At a charge of −1, with one unpaired electron and 90% of the atoms' spin on two O, it has 1 Ge at 1.86 Å, 1 O at 2.14 Å and 3 Ba at 2.64 to 2.72 Å, and one O atom has moved 1.2 Å away from it. At a charge of 0, it has 1 O at 1.55 Å, and one O atom has moved 1.0 Å away from it. At a charge of +1, with one unpaired electron and 92% of the atoms' spin on two O, it has 1 O at 1.39 Å. At a charge of +2, it has 2 O at 1.43 to 1.50 Å.", "At a charge of +1, DD-RSH-CAM leaves a force of 3.6 eV/Å, net of any in the perfect cell, on an atom, so that state might gain up to some tenths of an eV by relaxing.", "The charges +1 and −1 are stable by 0.07 eV at most, which is within this method's error, so they may not all be stable. In the study in r²SCAN, the last hole at a charge of +2 is bound hardly more deeply, if at all, than one that traps itself in the perfect crystal, which gains 0.92 eV with its self-interaction avoided. So it may belong or pass to the host, and that charge may not be stable. In our tests on nine oxides of Zn, Cd or main-group metals, DD-RSH-CAM's gap was always wider than the measured one, by 0.7 eV on average. So this gap may be too wide, and levels may lie nearer one edge or both than is given."], "on_the_method": {"known_error": "This sort of defect wasn't checked systematically, but donors' levels deeper than 0.1 eV were 0.4 eV from measured ones on average, and anion vacancies' 0.2 eV."}}, "run_times": {"this_property": ["Our DFT code, r²SCAN DFPT permittivity and Born charges with their ground state (28 atoms, 24 k-points, further k-points of its own for the field's response): 26 s on 16 vCPUs (AMD EPYC).", "Our DFT code, RPA@r²SCAN dielectric matrix at one q-point with its ground state (28 atoms, 2 k-points, 1,991 empty bands, 150 eV screening cutoff): 1.7 min on 16 vCPUs (Intel Xeon).", "Our DFT code, DD-RSH-CAM single point (28 atoms, 12 k-points): 86 s on 16 vCPUs (Intel Xeon).", "Our DFT code, DD-RSH-CAM's screened stand-in single point with band energies (28 atoms, 12 k-points, bands at 1 k-point): 2.1 min on 16 vCPUs (Intel Xeon).", "Our DFT code, r²SCAN single point (28 atoms, 24 k-points): 15 s on 4 vCPUs (AMD EPYC).", "Our DFT code, HSE06 single point with band energies (28 atoms, 12 k-points, bands at 1 k-point): 2.2 min on 16 vCPUs (AMD EPYC).", "Our DFT code, r²SCAN single point with band energies (28 atoms, 40 k-points, bands at 4 k-points): 11 s on 16 vCPUs (AMD EPYC).", "Our DFT code, r²SCAN DFPT Γ-point phonons, permittivity and Born charges with their ground state (28 atoms, 24 k-points, further k-points of its own for the field's response): 2.0 min on 16 vCPUs (AMD EPYC).", "pydefect, finite-size charge corrections, 21 runs: 2 s each on 4 vCPUs, summing to 42 s.", "Its runs, timed or not, include those on the perfect crystal, and the semilocal search for the defect's structures."]}}